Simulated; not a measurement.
{"formula": "Li4Mn3O7", "space_group": "P-1", "property": "band gap", "method": {"name": "HSE06, without phonons or spin–orbit coupling", "program": "dft", "known_error": "In our tests on 44 magnetic insulators of 3d metals, HSE06 missed the measured gap, mostly an edge of absorption, by 0.7 eV on average, and was usually too wide."}, "notes": ["The least direct gap is taken within one spin.", "HSE06's band edges were sought on its k-mesh, at points where the ground state's bands lie at or near their edges, and where its own levels pointed to a narrower gap. So a place that symmetry doesn't fix is usually taken from those bands, and is only rough.", "Excitations within a partly filled d shell can absorb light far below this gap.", "Coordinates of k are in the reciprocal axes of the conventional cell.", "The remaining notes are on the crystal's structure and ground state.", "r²SCAN+U can choose the wrong magnetic order, or give one to a crystal that really has none."], "caution": "The crystal's structure or ground state is in some doubt; see the notes after the results.", "values": {"band_gap_eV": 2.75, "gap_type": "between opposite spins", "valence_top_at": "near k = (0.16, 0.36, −0.18)", "conduction_bottom_at": "zone-boundary point k = (0.5, −0.5, 0)", "least_direct_gap_eV": 2.93, "least_direct_gap_at": "zone-boundary point k = (0.5, −0.5, 0)", "sizes_of_the_largest_moments_within_atomic_spheres_μB": {"Mn": 3.29}}, "structure": {"cell": {"a": 5.01, "b": 5.276, "c": 9.926, "alpha": 102.6, "beta": 101.4, "gamma": 95.51}, "sites": [["Li", "1a", 0, 0, 0], ["Li", "1b", 0, 0, 0.5], ["Li", "2i", 0.1368, 0.5715, 0.1436], ["Li", "2i", 0.2976, 0.1671, 0.2866], ["Li", "2i", 0.4039, 0.7058, 0.4334], ["Mn", "2i", 0.1432, 0.5697, 0.642], ["Mn", "2i", 0.285, 0.1409, 0.782], ["Mn", "2i", 0.4269, 0.7136, 0.9285], ["O", "2i", 0.027, 0.7459, 0.3218], ["O", "2i", 0.0827, 0.7671, 0.8168], ["O", "2i", 0.1968, 0.3795, 0.4663], ["O", "2i", 0.2312, 0.3388, 0.9625], ["O", "2i", 0.3302, 0.8937, 0.6186], ["O", "2i", 0.3691, 0.911, 0.1049], ["O", "2i", 0.4848, 0.5151, 0.7496]], "relaxed_in": "r²SCAN+U (U = 1.7 eV on Mn)", "starting_structure": "a calculated one from the Alexandria database"}, "ground_state": {"method": "r²SCAN+U", "program": "dft", "energy_above_hull_meV_per_atom": 30, "band_gap_eV": 1.47, "magnetic_order": "ferrimagnetic", "kind_of_order_is_decided_in_this_method": false}, "notes_on_the_results": {"notes": ["The valence top is in the minority spin, and the conduction bottom in the other.", "The remaining notes are on the crystal's structure and ground state.", "The magnetic order is undecided, since the lowest states are too close to rank with confidence.", "The gap depends on the order: in r²SCAN+U and on the same k-points, another state, with opposed spins and no net moment, has a gap that is 0.19 eV wider."]}, "run_times": {"this_property": ["HSE06 single point with band energies (28 atoms, 32 k-points, bands at 6 k-points, spin-polarised): 35 s on 16 vCPUs (AMD EPYC)."]}}